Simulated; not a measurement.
{"formula": "Co2Ir", "space_group": "Cm", "property": "surface energy and work function", "of": {"face": "(2 0 -1)", "terminations": ["CoIr2, with 3 Co at 2.07 Å beneath it as cut", "3 Co, with CoIr2 at 2.07 Å beneath it as cut"]}, "method": {"name": "r²SCAN on a slab", "program": "dft", "known_error": "In our r²SCAN tests on four faces of Fe and Ni, work functions were 0.25 to 1.0 eV too low, and Fe's mean surface energy matched measurement; other magnets' are untested."}, "notes": ["The slab was started in the crystal's magnetic order, and no other was tried at the face.", "The surface stress is rough: in our test on one face of a metal, it went from 0.8 to 1.9 N/m with the mesh and the thickness.", "The moments are sizes, for each element's outermost atoms, however deep those lie. Each is within a sphere whose radius is about 0.4 of its atom's shortest bond, so a change in that bond at the face changes the value by that alone.", "The cut breaks 34.0 Co–Ir (2.53 to 2.59 Å) and 17.0 Co–Co (2.50 to 2.59 Å) bonds per nm², for the two new faces together.", "The slab's two sides differ, so its energy and stress are their means, and any pair of numbers is in the order of the terminations.", "The slab is bare and stoichiometric. A learned potential (PET-OMat) chose its cut and starting positions, from which r²SCAN relaxed it, with its middle held. A reconstruction may have been missed, and no other thickness was tried.", "The values leave out spin–orbit coupling.", "The remaining notes are on the crystal's structure and ground state.", "r²SCAN puts the magnetic metals Cr, Fe and Co too low in energy beside many of their compounds, so one that has been made can seem unstable, most of all where that element is among its competing phases.", "r²SCAN can give a metal moments that are too large, or that the real one lacks, and can choose the wrong order."], "structure": {"cell": {"a": 9.406, "b": 2.638, "c": 6.082, "beta": 104.44}, "sites": [["Co", "2a", 0, 0, 0], ["Co", "2a", 0.055, 0, 0.611], ["Co", "2a", 0.3373, 0, 0.6694], ["Co", "2a", 0.6662, 0, 0.348], ["Ir", "2a", 0.3894, 0, 0.2829], ["Ir", "2a", 0.7178, 0, 0.9383]], "relaxed_in": "r²SCAN", "starting_structure": "a calculated one from the Alexandria database", "slab": {"atoms": 18, "thickness_A": 12.4, "surface_cell": {"a": 2.64, "b": 6.83, "gamma": 78.9}}}, "values": {"mean_surface_energy_J_per_m2": 2.22, "work_function_eV": [5.24, 4.71], "mean_tensile_surface_stress_averaged_over_directions_N_per_m": 2.3, "outer_atoms_move_out_from_slab_middle_A": [{"Co": -0.1, "Ir": -0.02}, {"Co": -0.05}], "moment_within_spheres_of_topmost_atoms_μB": [{"Co": 2.08, "Ir": 0.62}, {"Co": 2.1, "Ir": 0.6}], "their_moment_within_spheres_in_the_crystal_μB": [{"Co": 1.96, "Ir": 0.53}, {"Co": 2.06, "Ir": 0.53}]}, "ground_state": {"method": "r²SCAN", "program": "dft", "energy_above_hull_meV_per_atom": 22, "magnetic_order": "ferromagnetic"}, "notes_on_the_results": {"notes": ["Another cut of this face gives 2.22 J/m², as the mean of its two sides."]}, "run_times": {"this_property": ["The learned potential PET-OMat, first guess at the structure, which DFT may not use (6 atoms): 9 s on 4 vCPUs (AMD EPYC).", "The learned potential PET-OMat, screening and relaxations of candidate slabs, 3 runs (at most 96 atoms): from 31 s (1 face) to 2.3 min (14 faces) on 16 vCPUs, summing to 3.5 min.", "r²SCAN relaxation in a fixed cell, 5 runs (spin-polarised, cell with vacuum): from 62 s (12 atoms, 112 k-points, 5 steps) to 5.0 min (36 atoms, 42 k-points, 9 steps) on 16 vCPUs, summing to 9.8 min.", "r²SCAN single point, 9 runs (spin-polarised): from 63 s (18 atoms, 189 k-points, cell with vacuum) to 4.0 min (36 atoms, 105 k-points, cell with vacuum) on 16 vCPUs, summing to 18 min.", "Together these used 8.2 vCPU-hours.", "These runs were for 5 cuts of its faces together."]}}